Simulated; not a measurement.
{"formula": "CuInS2", "space_group": "I-42d", "property": "relaxed structure and ground state", "method": {"name": "HSEsol", "program": "dft", "in_general": "The crystal is relaxed with density functional theory in a plane-wave PAW code, using HSEsol, a hybrid of PBEsol with a quarter of exact exchange at short range, with spin. DFT starts from a learned potential's guess (PET-MAD or PET-OMat) where that lies near the starting structure, and from the starting structure too where the guess goes far. A few collinear magnetic orders are tried wherever a moment survives, and the relaxation keeps the starting symmetry unless such an order lowers it. All this is at 0 K, for perfectly ordered crystals, without zero-point energy, spin–orbit coupling, a Hubbard U or long-range dispersion forces. Here r²SCAN relaxes each crystal first and searches its magnetic orders. HSEsol then relaxes it again on a coarser k-mesh, and its energy is corrected to the usual mesh by the change that r²SCAN shows between the two. In HSE06, where we tested it, that leaves an error of about 2 meV per atom in an insulator, and up to 20 in a metal. Where both functionals give a crystal no moments and a gap of over 0.15 eV, and r²SCAN shows that the coarser mesh displaces its structure, that is corrected in the same way.", "caveats": ["HSEsol keeps HSE06's screening length, which HSE06's authors chose partly by its agreement with 13 solids' measured band gaps, and this crystal may have been among them."]}, "values": {"volume_Å3_per_atom": 20.78, "density_g_per_cm3": 4.84, "formation_energy_eV_per_atom": -0.65, "band_gap_eV": 1.27, "least_direct_gap_eV": 1.27, "magnetic_order": "none"}, "structure": {"cell": {"a": 5.481, "c": 11.068}, "sites": [["Cu", "4a", 0, 0, 0], ["In", "4b", 0, 0, 0.5], ["S", "8d", 0.226, 0.25, 0.125]], "relaxed_in": "HSEsol", "starting_structure": "a measured one from the Crystallography Open Database", "before_relaxation": {"space_group": "I-42d", "cell": {"a": 5.523, "c": 11.12}, "sites": [["Cu", "4a", 0, 0, 0], ["In", "4b", 0, 0, 0.5], ["S", "8d", 0.214, 0.25, 0.125]]}}, "measured": ["Measured at an unlisted temperature: a = 5.523 Å and c = 11.120 Å (Brandt et al., Solid State Communications, 1973; COD 9009929). The relaxed volume is 2.0% smaller. In the measured cell, the relaxed fractional coordinates put every atom within 0.07 Å of its measured place."], "notes_on_the_results": {"notes": ["Relaxed CuInS₂: space group I-42d, 8 atoms in the primitive cell, 20.78 Å³ per atom, 4.84 g/cm³", "Neighbours: Cu has 4 S at 2.31 Å [CuS₄ tetrahedron]. In has 4 S at 2.46 Å [InS₄ tetrahedron]. S has 2 Cu at 2.31 Å and 2 In at 2.46 Å. The shortest Cu–In distance is 3.88 Å, Cu–Cu 3.89 Å and In–In 3.89 Å.", "Formation energy: −0.650 eV per atom, from fcc Cu (space group Fm-3m), tetragonal In (space group I4/mmm) and orthorhombic S₈ (space group Fddd).", "Magnetism: no moments. No lower state with moments came from a search in r²SCAN, or from a start with high spins in HSEsol.", "r²SCAN had relaxed the crystal to 21.21 Å³ per atom.", "Band gap (HSEsol): 1.27 eV, direct, at Γ. On this structure r²SCAN's gap is 0.50 eV, and direct."]}, "run_times": {"this_calculation": ["r²SCAN single point, 7 runs (8 atoms): from 6 s (75 k-points) to 14 s (75 k-points, spin-polarised) on 4 vCPUs, summing to 67 s.", "r²SCAN relaxation (8 atoms, 147 k-points, 4 steps): 66 s on 4 vCPUs (Intel Xeon).", "HSEsol single point, 5 runs (8 atoms): from 20 s to 51 s (both of those: 75 k-points) on 16 vCPUs (AMD EPYC), summing to 3.0 min.", "PBEsol+U single point (8 atoms, 16 k-points, spin-polarised): 4 s on 4 vCPUs (Intel Xeon 6975P-C).", "HSEsol relaxation (8 atoms, 75 k-points, 4 steps): 78 s on 16 vCPUs (AMD EPYC).", "r²SCAN single point with band energies, 2 runs (8 atoms, 147 k-points): 9 s (bands at 3 k-points) and 26 s (bands at 90 k-points) on 4 vCPUs.", "Together these used 81 vCPU-minutes."]}}